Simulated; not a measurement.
{"formula": "P4ON6", "space_group": "Pnnm", "property": "point defect", "of": {"defect": "C on N's site", "site": ["N", "4g", 0.1021, 0.137, 0]}, "method": {"name": "r²SCAN supercell at one k-point, searched from several starting structures in PBEsol, corrected for its size, and set against HSE06's band edges", "program": "VASP 6.6.1, with our DFT code for the band edges and the permittivity, and pydefect 0.10.1 for the correction", "known_error": "Twenty-four acceptors' levels were 0.26 eV from measured ones on average, and mostly too deep; formation energies were 0.5 eV off for Schottky and Frenkel pairs, nearly all in halides, and a like calculation of neutral oxygen vacancies was 0.8 eV off."}, "notes": ["Charges from +1 to −1 were calculated, in a supercell of 88 atoms whose images lie 11.5 Å apart. There, at one mean-value k-point, away from Γ, VASP relaxed eleven defect structures with PBEsol, and then, with r²SCAN, the best at each charge that the defect held. A relaxation stops, often at its first step in the second functional, once it is predicted to gain under 4 meV more in the first or 8 meV in the second, and that gain is counted. One that runs out of steps may have up to 50 meV left. The size correction (after Kumagai and Oba) uses a static permittivity of 6.0 to 7.6 by axis. Of two sites it is on the one that is lowest at a charge of −1, by 0.99 eV in PBEsol. Its other charges were started only there, and on another site its levels may differ.", "The remaining notes are on the crystal's structure and ground state.", "The gap in r²SCAN is typically 20 to 30% too narrow, by our tests."], "caution": "Some of these results are doubtful; see the notes after them.", "structure": {"cell": {"a": 6.115, "b": 6.859, "c": 6.839}, "sites": [["P", "4e", 0, 0, 0.1859], ["P", "4g", 0.2057, 0.36, 0], ["O", "2c", 0, 0.5, 0], ["N", "4g", 0.1021, 0.137, 0], ["N", "8h", 0.1754, 0.8795, 0.2986]], "relaxed_in": "r²SCAN", "starting_structure": "a calculated one from the Materials Project"}, "values": {"host_band_gap_eV": 6.02, "stable_charges": [0, -1], "further_charges_may_be_stable": true, "transition_levels": [{"charges": "0/-1", "above_valence_band_eV": 2.2, "below_conduction_band_eV": 3.81}], "formation_energy_with_fermi_level_at_valence_band_top_eV": {"0": 2.04, "-1": 4.25}, "formation_energy_with_fermi_level_in_mid_gap_eV": 1.24, "growth_for_these_energies": {"chemical_potentials_from_elements_at_0_K_eV": {"C": 0.0, "N": -0.68}, "in_equilibrium_with": ["elemental C", "elemental P", "solid PON from the Materials Project"]}, "unpaired_electrons": {"0": 1, "-1": 0}, "capture_of_a_carrier": {"charge_before": 0, "captures": "electron", "zero_phonon_line_eV": 3.81, "relaxation_energy_eV": 0.95, "mean_phonon_energy_meV": 111, "huang_rhys_factor": null, "classical_barrier_to_nonradiative_capture_eV": 2.17, "emission_peak_if_radiative_eV": 2.87, "emission_width_at_300_K_eV": 0.78}}, "ground_state": {"method": "r²SCAN", "program": "our DFT code", "energy_above_hull_meV_per_atom": 0, "magnetic_order": "none"}, "notes_on_the_results": {"notes": ["Aligned by the mean electrostatic potential, HSE06's valence-band top lies 0.65 eV below r²SCAN's, and its conduction-band bottom 0.26 eV above r²SCAN's, whose gap is 5.11 eV with the supercell's settings. Unless it is said below, a deep level stays put while those edges move, so its depth changes by that edge's shift.", "At a charge of −1, it has 3 P at 1.67 to 1.72 Å, where N had 3 P at 1.66 to 1.70 Å. At a charge of 0, with one unpaired electron and 59% of the atoms' spin on one C, it has 3 P at 1.74 to 1.77 Å, where N had 3 P at 1.66 to 1.70 Å. At a charge of +1, it has 3 P at 1.77 Å, where N had 3 P at 1.66 to 1.70 Å.", "By these energies the crystal can't form from N₂ and O₂ at 1000 K and 1 bar (−1.03 eV for N and −1.10 eV for O), so the growth that needs the least of those gases is taken, whether or not it is the best.", "At a charge of 0 the defect can capture an electron from the conduction-band bottom, which frees 3.81 eV. The atoms then move, by 3.1 amu^½ Å in mass-weighted distance, and give 0.95 eV to phonons, so the emission peaks at 2.87 eV. Of that relaxation, 0.28 eV is the correction for the cell's size, mostly for the ions' polarisation beyond it. The motion and its forces are only those within the cell. By the forces that set off that motion, the phonons' mean energy is 111 meV, and so the Huang–Rhys factor is 8.5. That makes the band 0.76 eV wide at half its height in the cold, and 0.78 eV at 300 K. The two states' parabolas cross 2.2 eV up, which is the classical barrier to capture without light. Any error in HSE06's gap passes into these energies. Stiff modes rule the phonons' mean energy, and far softer ones the atoms' motion, so that Huang–Rhys factor can't be trusted. The electron is taken from its band's edge, though by this method it first traps itself in this crystal, by 1.32 eV, which would lower the zero-phonon line by as much. In our tests in GaN, this method's emission peaks were 0.15 to 0.9 eV too low.", "At a charge of +1, but for the move of the valence-band top to HSE06's, holes are bound hardly more deeply than in the perfect crystal, if at all, and may lie on the host. So that charge isn't counted. Whether a charge more positive than 0 is stable isn't known, since that turns on an energy that this method can't give.", "These numbers aren't settled, and are only for information. With the Fermi level at the valence-band top, the formation energy came out at 1.57 eV at a charge of +1. Counted from the valence-band top, the runs put the level (+1/0) at 0.47 eV.", "With the Fermi level less than 1.77 eV below the conduction-band bottom its energy is below zero, so it would form until it had pushed the Fermi level back.", "Only the nearest neighbours are listed, so longer bonds may be left out. HSE06 often makes so wide a gap too narrow, by a few tenths of an eV or, in the widest, by over 2 eV, so levels may lie further from one edge or both than is given, and one just inside the true gap may be missed. The edges' error also passes into the formation energies of charged states, and of those with a shallow or localised carrier."]}, "run_times": {"this_property": ["Our DFT code, r²SCAN single point (22 atoms, 36 k-points): 8 s on 4 vCPUs (AMD EPYC).", "Our DFT code, HSE06 single point with band energies (22 atoms, 3×3×3 k-mesh, bands at 7 k-points): 84 s on 16 vCPUs (AMD EPYC).", "Our DFT code, r²SCAN single point with band energies (22 atoms, 90 k-points, bands at 4 k-points): 13 s on 4 vCPUs (AMD EPYC).", "Our DFT code, r²SCAN DFPT Γ-point phonons, permittivity and Born charges with their ground state (22 atoms, 36 k-points, further k-points of its own for the field's response): 30 s on 16 vCPUs (AMD EPYC).", "pydefect, finite-size charge corrections, 12 runs: 2 s each on 4 vCPUs (AMD EPYC), summing to 24 s.", "Its runs, timed or not, include those on the perfect crystal, and any on an element, but not those behind its hull of competing phases."]}}